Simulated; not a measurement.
{"formula": "Ag5SnSe6", "space_group": "C2/m", "property": "relaxed structure and formation energy", "method": {"name": "r²SCAN", "program": "dft", "known_error": "On compounds other than oxides and halides in our tests, it missed measured formation enthalpies by 0.06 eV per atom and volumes by 1.6% on average. Its competing phases and elements may have used any of our builds. Put on one zero, their energies agreed within 0.13 meV per atom in nine of ten, but about one magnetic run in fifty ended in another state."}, "notes": ["A learned potential took the relaxation's first steps, and DFT finished it. No distortion of lower symmetry was looked for, except any that an order of spins or orbitals brings, so the crystal may be unstable against one.", "The values with spin–orbit coupling rest on a further run, with no atom moved. All the others leave it out.", "The hull is built from a list of measured and predicted phases of these elements, in the same method. Most of those were relaxed by a learned potential and then loosely by DFT, which in a few left the potential's cell as it was.", "In our tests the cohesive energies of 22 transition metals missed by 0.4 eV per atom on average, and a compound carries its elements' errors in proportion.", "The states at the Fermi level are averaged over about 0.1 eV.", "A label such as Ag1 counts that element's sites, in the structure's order.", "The formation energy is relative to fcc Ag, grey Sn and trigonal Se.", "Our list of phases has no other structure of this formula, so none was compared."], "structure": {"cell": {"a": 6.942, "b": 11.684, "c": 6.893, "beta": 110.87}, "sites": [["Ag", "2a", 0, 0, 0], ["Ag", "4g", 0, 0.347, 0], ["Ag", "4h", 0, 0.1736, 0.5], ["Sn", "2d", 0, 0.5, 0.5], ["Se", "4i", 0.2254, 0, 0.7127], ["Se", "8j", 0.2191, 0.3372, 0.7621]], "relaxed_in": "r²SCAN", "before_relaxation": {"source": "a calculated one from the Alexandria database", "space_group": "C2/m", "cell": {"a": 7.004, "b": 11.788, "c": 6.952, "beta": 111.04}, "sites": [["Ag", "2a", 0, 0, 0], ["Ag", "4g", 0, 0.3469, 0], ["Ag", "4h", 0, 0.1741, 0.5], ["Sn", "2d", 0, 0.5, 0.5], ["Se", "4i", 0.2215, 0, 0.7135], ["Se", "8j", 0.2187, 0.3364, 0.7647]]}}, "values": {"formation_energy_eV_per_atom": -0.184, "energy_above_hull_meV_per_atom": 24, "cohesive_energy_eV_per_atom": 2.91, "band_gap_eV": 0.0, "states_at_fermi_level_per_eV_per_atom": 0.44, "unenhanced_sommerfeld_coefficient_mJ_per_K2_per_mol_of_atoms": 1.03, "density_g_per_cm3": 7.2, "volume_Å3_per_atom": 21.77, "magnetic_order": "none", "formation_energy_with_spin_orbit_eV_per_atom": -0.181, "band_gap_with_spin_orbit_eV": 0.0, "states_at_fermi_level_with_spin_orbit_per_eV_per_atom": 0.44, "dimensions_of_bonding": 3, "is_polar": false, "nearest_neighbours_Å": {"Ag–Se": 2.61, "Sn–Se": 2.69}, "neighbours": {"Ag1": "6 Se (4 at 2.80 and 2 at 2.93 Å) [AgSe₆ octahedron, angles 86 to 94°]", "Ag2": "6 Se (2 at 2.61, 2 at 2.84 and 2 at 2.97 Å) [AgSe₆ octahedron, uneven bonds, angles 84 to 102°]", "Ag3": "6 Se (2 at 2.66, 2 at 2.70 and 2 at 3.10 Å) [AgSe₆ octahedron, uneven bonds, angles 81 to 96°]", "Sn": "6 Se (4 at 2.69 and 2 at 2.79 Å) [SnSe₆ octahedron]", "Se1": "5 Ag (2 at 2.66, 2 at 2.84 and 1 at 2.93 Å) and 1 Sn at 2.79 Å", "Se2": "5 Ag at 2.61 to 3.10 Å and 1 Sn at 2.69 Å"}, "shortest_distances_of_other_pairs_Å": {"Ag–Ag": 3.58, "Ag–Sn": 3.81}, "lowest_mixture_of_other_formulas": [{"formula": "Ag8SnSe6", "space_group": "Pmn2_1", "share_of_atoms": 0.625, "formation_energy_eV_per_atom": -0.212, "structure_is_from": "the Materials Project"}, {"formula": "AgSe2", "space_group": "Pnnm", "share_of_atoms": 0.25, "formation_energy_eV_per_atom": -0.088, "structure_is_by_analogy": true}, {"formula": "SnSe2", "space_group": "P-3m1", "share_of_atoms": 0.125, "formation_energy_eV_per_atom": -0.426, "structure_is_from": "the Materials Project"}], "energy_above_that_mixture_meV_per_atom": 24}, "notes_on_the_results": {"notes": ["Through their 6 Se, Ag1 and Ag2 each share edges with 10 Ag and 2 Sn, and corners with 4 Ag (Ag–Se–Ag 169 to 177°) and 2 Sn. Through its 6 Se, Ag3 shares edges with 9 Ag and 3 Sn, and corners with 6 Ag (Ag–Se–Ag 169 to 177°). Through its 6 Se, Sn shares edges with 12 Ag, and corners with 6 Ag.", "The relaxed crystal is itself among the listed phases, one from Alexandria.", "No lower state came from starting with parallel or opposed spins."]}, "run_times": {"relaxation_and_ground_state": ["The learned potential PET-MAD, first guess at the structure, which DFT may not use (12 atoms): 11 s on 4 vCPUs (AMD EPYC).", "r²SCAN single point, 3 runs (12 atoms): from 14 s (135 k-points, light settings) to 30 s (150 k-points, light settings) on 4 vCPUs, summing to 64 s.", "r²SCAN single point, 9 runs: from 9 s (12 atoms, 135 k-points, spin-polarised, light settings) to 27 s (12 atoms, 360 k-points) on 16 vCPUs, summing to 2.4 min.", "r²SCAN relaxation (12 atoms, 160 k-points, 6 steps): 19 s on 16 vCPUs (AMD EPYC).", "r²SCAN single point with band energies (12 atoms, 192 k-points, bands at 222 k-points): 23 s on 16 vCPUs (AMD EPYC).", "r²SCAN single point with density of states (12 atoms, 84 k-points, 672-point k-mesh for the density of states): 20 s on 16 vCPUs (AMD EPYC).", "r²SCAN+SOC single point with density of states (12 atoms, 84 k-points, 672-point k-mesh for the density of states): 68 s on 16 vCPUs (AMD EPYC).", "Together these used 78 vCPU-minutes."]}}